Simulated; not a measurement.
{"formula": "Sr3Pd4In7", "space_group": "C2/m", "property": "Bader charges", "method": {"name": "r²SCAN, with Bader's analysis of the density", "program": "our DFT code", "known_error": "In our tests on over 100 crystals, our DFT code's and VASP's mean charges of an element differed by 0.01 e in the median, and by about 0.3 e at most, in perchlorates, where our DFT code's match a calculation with all the electrons."}, "notes": ["Sites are numbered by element in the order of the structure's list, and are given only where an element's atoms differ by 0.05 e or more.", "A Bader charge is not an oxidation state: in a salt it's usually smaller, and in an alloy it also counts how the atoms share the space.", "Our own script averages the atoms' charges, and gives any maximum of the density on a bond between two like atoms of a non-metal or metalloid to those atoms.", "Electrons between the atoms, as in an electride, count as an atom's unless the density has a maximum there."], "values": {"mean_charges_e": {"Sr": 1.37, "Pd": -1.02, "In": 0.0}, "charges_of_unlike_sites_e": {"Sr1": 1.42, "Sr2": 1.34, "Pd1": -0.97, "Pd2": -1.07, "In1": -0.23, "In2": 0.05, "In3": 0.05, "In4": 0.01}, "mean_basin_volumes_Å3": {"Sr": 19.2, "Pd": 25.6, "In": 24.6}}, "structure": {"cell": {"a": 16.942, "b": 4.604, "c": 10.163, "beta": 122.97}, "sites": [["Sr", "2a", 0, 0, 0], ["Sr", "4i", 0.3075, 0, 0.3009], ["Pd", "4i", 0.1187, 0, 0.8382], ["Pd", "4i", 0.3368, 0, 0.716], ["In", "2c", 0, 0, 0.5], ["In", "4i", 0.158, 0, 0.4257], ["In", "4i", 0.3176, 0, 0.9715], ["In", "4i", 0.4972, 0, 0.7142]], "relaxed_in": "r²SCAN", "starting_structure": "a calculated one from the Alexandria database"}, "ground_state": {"method": "r²SCAN", "program": "our DFT code", "energy_above_hull_meV_per_atom": 29, "magnetic_order": "none"}, "run_times": {"this_property": ["Our DFT code, r²SCAN single point with Bader charges (14 atoms, 288 k-points): 22 s on 16 vCPUs (AMD EPYC)."]}}